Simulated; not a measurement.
{"formula": "Ca2ZrTiGe2O10", "space_group": "P-1", "property": "phonon spectrum", "method": {"name": "harmonic phonons by finite displacements in r²SCAN", "program": "The DFT code for the forces and phonopy 4.13 for the interpolation, with our own scripts for the force constants and sums", "known_error": "In our tests of r²SCAN on insulators without moments, the highest optical frequency at Γ, without any longitudinal shift, was typically 1.3% from the measured one (91 crystals) and the entropy at 298 K 1.2% (62), with nine in ten within about 6 and 4%, but one soft polar mode was 30% too low."}, "notes": ["The force constants are from frozen waves at 8 distinct wavevectors, on a superlattice that is at least 10 Å across.", "The LO–TO splitting is from Born charges and ε∞ found by perturbation theory with r²SCAN.", "The sums over the modes are given whether or not the crystal survives to each temperature, and leave out anharmonicity and thermal expansion.", "An instability between the calculated wavevectors could be missed, as could a weak one to a uniform strain.", "The Debye temperature is that of a Debye spectrum with the same mean frequency, and can lie far from the usual one, which rests on the sound waves.", "The dispersion's lines are in the reciprocal axes of the conventional cell, and run from Γ up to the wave that doubles the primitive cell. A point with * is interpolated, which is least sure for the lowest branches, and can make a real mode imaginary. At ζ = 0 the longitudinal modes have their shift for that direction.", "Wavevectors q are in the reciprocal axes of the conventional cell.", "The remaining notes are on the crystal's structure and ground state.", "In a wide-gap oxide of Ti, V, Nb, Ta, Mo or W, the gap in r²SCAN is typically 0 to 15% below the measured edge of absorption, by our tests."], "values": {"has_imaginary_modes": false, "highest_frequency_cm-1": 900, "optical_frequencies_at_gamma_cm-1": [110, 111, 116, 128, 136, 145, 163, 167, 193, 194, 201, 229, 231, 247, 256, 259, 266, 271, 274, 298, 299, 314, 321, 348, 348, 373, 393, 413, 414, 427, 441, 442, 471, 485, 497, 540, 666, 687, 695, 726, 736, 758, 814, 820, 873], "frequencies_at_zone_boundary_cm-1": {"q = (1/2, 0, 0)": [51, 88, 101, 106, 126, 134, 143, 152, 162, 169, 178, 187, 193, 194, 214, 221, 233, 237, 243, 256, 261, 280, 294, 317, 319, 334, 362, 363, 380, 407, 411, 425, 436, 452, 463, 484, 491, 491, 564, 689, 690, 727, 740, 749, 777, 824, 826, 865], "q = (1/2, 1/2, 1/2)": [62, 92, 122, 124, 132, 141, 162, 167, 168, 172, 173, 183, 207, 213, 222, 235, 241, 254, 257, 264, 272, 284, 296, 309, 313, 342, 358, 372, 390, 404, 409, 412, 425, 431, 443, 472, 509, 510, 634, 646, 704, 720, 723, 760, 809, 813, 820, 877], "q = (1/2, 0, 1/2)": [64, 89, 91, 124, 124, 136, 151, 164, 164, 173, 185, 195, 200, 201, 208, 224, 241, 247, 256, 265, 273, 279, 313, 313, 321, 342, 346, 365, 374, 403, 410, 415, 432, 438, 454, 468, 509, 519, 634, 663, 701, 724, 749, 753, 771, 811, 832, 868], "q = (0, 1/2, 1/2)": [66, 88, 96, 106, 129, 136, 151, 167, 169, 177, 177, 189, 202, 212, 216, 235, 248, 256, 258, 276, 284, 286, 295, 301, 309, 331, 362, 372, 373, 386, 412, 421, 427, 432, 451, 458, 497, 542, 647, 665, 674, 693, 739, 756, 809, 815, 818, 900], "q = (0, 0, 1/2)": [66, 77, 90, 94, 108, 124, 139, 141, 162, 178, 181, 196, 208, 214, 224, 228, 240, 253, 269, 276, 285, 293, 298, 310, 315, 331, 356, 365, 377, 400, 406, 409, 426, 431, 455, 461, 493, 525, 659, 669, 686, 693, 731, 756, 802, 817, 850, 885], "q = (0, 1/2, 0)": [71, 86, 105, 106, 110, 133, 144, 163, 163, 169, 173, 194, 198, 207, 222, 228, 232, 234, 250, 267, 269, 281, 286, 305, 323, 332, 343, 366, 377, 407, 415, 426, 429, 442, 463, 483, 487, 497, 568, 672, 693, 705, 730, 758, 803, 819, 820, 892], "q = (1/2, 1/2, 0)": [73, 88, 97, 114, 129, 138, 146, 152, 152, 170, 190, 200, 201, 210, 214, 230, 235, 244, 247, 259, 270, 285, 288, 311, 323, 331, 337, 361, 392, 401, 404, 430, 435, 452, 460, 480, 490, 500, 555, 674, 698, 717, 728, 764, 808, 818, 821, 870]}, "dispersion_cm-1": {"(ζ, 0, 0)": {"ζ = 0": [0, 0, 0, 110, 112, 116, 129, 137, 145, 163, 168, 194, 201, 204, 229, 232, 248, 256, 264, 266, 271, 298, 299, 314, 321, 341, 348, 360, 393, 401, 413, 426, 427, 441, 471, 481, 497, 507, 546, 687, 695, 724, 726, 758, 786, 820, 830, 873], "ζ = 1/4*": [42, 64, 101, 107, 114, 123, 134, 138, 150, 161, 187, 190, 200, 201, 212, 224, 232, 238, 251, 265, 276, 294, 307, 314, 325, 332, 338, 373, 386, 402, 407, 417, 440, 450, 464, 486, 489, 502, 555, 687, 693, 727, 730, 756, 781, 820, 830, 869], "ζ = 1/2": [51, 88, 101, 106, 126, 134, 143, 152, 162, 169, 178, 187, 193, 194, 214, 221, 233, 237, 243, 256, 261, 280, 294, 317, 319, 334, 362, 363, 380, 407, 411, 425, 436, 452, 463, 484, 491, 491, 564, 689, 690, 727, 740, 749, 777, 824, 826, 865]}, "(0, ζ, 0)": {"ζ = 0": [0, 0, 0, 110, 111, 116, 128, 137, 145, 163, 168, 194, 201, 209, 229, 234, 250, 256, 266, 270, 273, 283, 299, 309, 321, 338, 348, 367, 393, 397, 414, 424, 427, 441, 471, 482, 494, 497, 547, 675, 687, 695, 736, 758, 799, 820, 859, 873], "ζ = 1/4*": [49, 63, 96, 107, 107, 124, 135, 146, 154, 168, 171, 186, 191, 211, 216, 233, 240, 250, 264, 271, 274, 284, 292, 316, 320, 338, 340, 361, 386, 398, 407, 417, 435, 455, 462, 483, 486, 500, 558, 673, 693, 696, 736, 758, 801, 819, 835, 887], "ζ = 1/2": [71, 86, 105, 106, 110, 133, 144, 163, 163, 169, 173, 194, 198, 207, 222, 228, 232, 234, 250, 267, 269, 281, 286, 305, 323, 332, 343, 366, 377, 407, 415, 426, 429, 442, 463, 483, 487, 497, 568, 672, 693, 705, 730, 758, 803, 819, 820, 892]}, "(0, 0, ζ)": {"ζ = 0": [0, 0, 0, 110, 113, 116, 136, 137, 145, 163, 185, 193, 201, 203, 229, 231, 248, 256, 265, 266, 272, 295, 299, 314, 321, 324, 348, 351, 393, 410, 414, 415, 427, 441, 444, 471, 497, 528, 648, 677, 687, 695, 728, 758, 799, 820, 856, 873], "ζ = 1/4*": [44, 50, 72, 105, 110, 119, 124, 143, 164, 166, 188, 194, 203, 207, 223, 233, 243, 255, 265, 270, 281, 289, 300, 313, 319, 329, 352, 356, 385, 406, 410, 412, 430, 435, 447, 469, 495, 525, 652, 675, 686, 694, 730, 757, 801, 818, 852, 880], "ζ = 1/2": [66, 77, 90, 94, 108, 124, 139, 141, 162, 178, 181, 196, 208, 214, 224, 228, 240, 253, 269, 276, 285, 293, 298, 310, 315, 331, 356, 365, 377, 400, 406, 409, 426, 431, 455, 461, 493, 525, 659, 669, 686, 693, 731, 756, 802, 817, 850, 885]}}, "density_of_states": {"bin_width_cm-1": 50, "percent_of_modes": [0, 5, 9, 12, 11, 10, 8, 6, 10, 5, 3, 1, 1, 4, 4, 3, 5, 2]}, "mean_frequency_cm-1": 373, "mean_frequency_by_element_cm-1": {"Ca": 194, "Zr": 223, "Ti": 305, "Ge": 300, "O": 445}, "debye_temperature_of_the_mean_frequency_K": 716, "widest_gap_cm-1": 0, "zero_point_energy_meV_per_atom": 69.4, "vibrational_free_energy_meV_per_atom": {"50 K": 69, "100 K": 68, "200 K": 59, "298 K": 43, "600 K": -41, "1000 K": -208}, "vibrational_entropy_J_per_K_mol_atoms": {"50 K": 1.0, "100 K": 4.4, "200 K": 12.2, "298 K": 19.0, "600 K": 33.7, "1000 K": 45.8}, "isochoric_heat_capacity_J_per_K_mol_atoms": {"50 K": 2.5, "100 K": 7.7, "200 K": 14.9, "298 K": 18.7, "600 K": 22.9, "1000 K": 24.2}, "isochoric_specific_heat_at_298_K_J_per_g_K": 0.572, "mean_on_site_force_constant_N_per_m": {"Ca": 111, "Zr": 362, "Ti": 332, "Ge": 582, "O": 235}, "rms_displacement_along_one_axis_at_298_K_Å": {"Ca": 0.102, "Zr": 0.068, "Ti": 0.069, "Ge": 0.066, "O": 0.087}, "rms_displacement_along_one_axis_at_0_K_Å": {"Ca": 0.053, "Zr": 0.034, "Ti": 0.04, "Ge": 0.035, "O": 0.057}, "rms_displacement_by_axis_at_298_K_Å": {"Ca": {"a": 0.087, "b": 0.081, "c": 0.135}, "Zr": {"a": 0.074, "b": 0.066, "c": 0.066}, "Ti": {"a": 0.069, "b": 0.069, "c": 0.065}, "Ge": {"a": 0.064, "b": 0.06, "c": 0.072}, "O": {"a": 0.084, "b": 0.084, "c": 0.091}}}, "structure": {"cell": {"a": 5.479, "b": 5.728, "c": 7.316, "alpha": 104.93, "beta": 101.63, "gamma": 107.1}, "sites": [["Ca", "2i", 0.3356, 0.6772, 0.7063], ["Zr", "1a", 0, 0, 0], ["Ti", "1b", 0, 0, 0.5], ["Ge", "2i", 0.3248, 0.6865, 0.2538], ["O", "2i", 0.0921, 0.9405, 0.7389], ["O", "2i", 0.0769, 0.6773, 0.3764], ["O", "2i", 0.2855, 0.3766, 0.1091], ["O", "2i", 0.3187, 0.8858, 0.1101], ["O", "2i", 0.3821, 0.2315, 0.55]], "relaxed_in": "r²SCAN", "starting_structure": "a calculated one from the Materials Project"}, "ground_state": {"method": "r²SCAN", "program": "dft", "energy_above_hull_meV_per_atom": 5, "magnetic_order": "none"}, "notes_on_the_results": {"notes": ["The optical frequencies at Γ are without the shift of the longitudinal modes, which takes none above the highest.", "The zone's boundary is listed only where a wave doubles the cell. The softest mode there has 34% of its kinetic energy on Ca, 31% on Zr and 17% on O. Ca moves furthest.", "The spectrum has no gap wider than 6 cm⁻¹."]}, "run_times": {"this_property": ["r²SCAN single point, 55 runs (16 atoms, 64 k-points): 11 to 21 s each on 4 vCPUs (AMD EPYC), summing to 14 min.", "r²SCAN single point, 177 runs (32 atoms, 32 k-points): 10 to 22 s each on 16 vCPUs (AMD EPYC), summing to 40 min.", "r²SCAN DFPT permittivity and Born charges with their ground state (16 atoms, 60 k-points, further k-points of its own for the field's response): 24 s on 16 vCPUs (AMD EPYC).", "phonopy, phonon spectrum and thermal properties from given force constants (16 atoms): 22 s on 4 vCPUs (Intel Xeon).", "phonopy, phonon density of states from given force constants (16 atoms): 10 s on 4 vCPUs (Intel Xeon).", "phonopy, phonon dispersion from given force constants (16 atoms): 2 s on 4 vCPUs (Intel Xeon).", "Together these used 12 vCPU-hours."]}}